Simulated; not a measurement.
{"formula": "Cs2Se", "space_group": "Pnma", "property": "lattice thermal conductivity", "of": {"temperature_K": 300}, "method": {"name": "the phonons' Boltzmann equation with three-phonon, four-phonon and isotope scattering, and wave-like tunnelling between branches, on forces from r²SCAN+rVV10", "program": "The DFT code, phono3py 4.13 and FourPhonon 1.3, with our own scripts for the force constants", "known_error": "In our test of r²SCAN near 300 K on 7 crystals with such strongly damped phonons, it was typically a factor of 1.4 from the measured value, and mostly too low."}, "notes": ["The conductivity is a mean over directions, for the perfect lattice as it is at 0 K, whether or not that survives to this temperature.", "The force constants were fitted to the forces in 118 randomly displaced supercells, with Born charges found by perturbation theory with r²SCAN.", "The strongest bonds set the cubic forces' share, which says little of a loosely held atom.", "The carriers' medians are weighted by the heat that each mode carries, and that of the free path needn't be the product of the other two. These medians follow whichever modes still carry the heat, so more scattering can raise them.", "Branches are counted from the lowest at each wavevector.", "The phonons' mesh has 637 wavevectors, and a listed mode's share of the heat is that of all its equivalent wavevectors together. The modes nearest Γ also stand for the longer waves that the mesh misses, so their shares, and those of the lowest frequencies, depend on the mesh. The four-phonon rates are sampled at random, so the lifetime and share of a mode that is scattered mostly that way can be far off.", "Tunnelling between branches is in the conductivity, and is left out of the shares of the heat and of the medians.", "An element's sites are numbered in the order in which the structure lists them.", "Wavevectors q are in the reciprocal axes of the conventional cell.", "The remaining notes are on the crystal's structure and ground state.", "The gap in r²SCAN+rVV10 is typically 20 to 30% too narrow, by our tests."], "caution": "Some of these results are doubtful; see the notes after them.", "structure": {"cell": {"a": 8.61, "b": 5.528, "c": 10.777}, "sites": [["Cs", "4c", 0.0292, 0.25, 0.1806], ["Cs", "4c", 0.1535, 0.25, 0.5729], ["Se", "4c", 0.2411, 0.25, 0.8893]], "relaxed_in": "r²SCAN+rVV10", "starting_structure": "a calculated one from the Materials Project"}, "values": {"conductivity_W_per_m_K": 0.42, "conductivity_by_axis_W_per_m_K": {"a": 0.38, "b": 0.41, "c": 0.46}, "isotopically_pure_conductivity_W_per_m_K": 0.42, "conductivity_in_100_nm_grains_W_per_m_K": 0.38, "conductivity_by_axis_within_one_100_nm_grain_W_per_m_K": {"a": 0.34, "b": 0.38, "c": 0.41}, "frequency_below_which_heat_is_carried_in_100_nm_grains_cm-1": {"50%": 25, "90%": 72}, "percent_of_heat_by_the_lowest_three_branches_in_100_nm_grains": 53, "lattice_thermal_diffusivity_mm2_per_s": 0.43, "isochoric_heat_capacity_MJ_per_m3_K": 0.96, "heat_carriers": {"median_free_path_nm": 4.5, "median_speed_km_per_s": 1.1, "median_lifetime_ps": 4.1, "percent_of_heat_capacity_that_carries_half_the_heat": 2.6}, "frequency_below_which_heat_is_carried_cm-1": {"50%": 23, "90%": 70}, "percent_of_heat_by_frequency_cm-1": {"0 to 20": 44, "20 to 40": 29, "40 to 60": 10, "60 to 80": 9, "80 to 100": 2, "100 to 120": 4, "over 120": 2}, "percent_of_heat_by_branch": {"1": 19, "2": 17, "3": 22, "4": 6, "5": 5, "6": 2, "7 to 36": 29}, "modes_that_carry_the_most_heat": [{"branch": 3, "at": "q = (0, 0, 1/7)", "equivalent_wavevectors": 2, "frequency_cm-1": 11, "speed_km_per_s": 2.4, "lifetime_ps": 36, "percent_of_heat": 2.9}, {"branch": 3, "at": "q = (0, 1/13, 0)", "equivalent_wavevectors": 2, "frequency_cm-1": 11, "speed_km_per_s": 2.3, "lifetime_ps": 31, "percent_of_heat": 2.3}, {"branch": 3, "at": "q = (1/7, 0, 1/7)", "equivalent_wavevectors": 4, "frequency_cm-1": 15, "speed_km_per_s": 2.2, "lifetime_ps": 16, "percent_of_heat": 2.3}, {"branch": 3, "at": "q = (1/7, 0, 0)", "equivalent_wavevectors": 2, "frequency_cm-1": 9, "speed_km_per_s": 1.7, "lifetime_ps": 35, "percent_of_heat": 1.8}, {"branch": 3, "at": "q = (1/7, 1/13, 1/7)", "equivalent_wavevectors": 8, "frequency_cm-1": 19, "speed_km_per_s": 2.2, "lifetime_ps": 7.3, "percent_of_heat": 1.6}, {"branch": 2, "at": "q = (0, 0, 1/7)", "equivalent_wavevectors": 2, "frequency_cm-1": 5, "speed_km_per_s": 1.2, "lifetime_ps": 70, "percent_of_heat": 1.5}, {"branch": 1, "at": "q = (1/7, 0, 0)", "equivalent_wavevectors": 2, "frequency_cm-1": 7, "speed_km_per_s": 1.2, "lifetime_ps": 51, "percent_of_heat": 1.4}, {"branch": 3, "at": "q = (0, 1/13, 1/7)", "equivalent_wavevectors": 4, "frequency_cm-1": 15, "speed_km_per_s": 2.3, "lifetime_ps": 10, "percent_of_heat": 1.3}], "heat_capacity_weighted_anharmonic_linewidth_percent_of_frequency": 6.9, "cubic_forces_at_classical_thermal_displacements_percent_of_harmonic": 28, "four_phonon_percent_of_heat_carrying_phonons_scattering": 18, "tunnelling_percent_of_conductivity": 27}, "ground_state": {"method": "r²SCAN+rVV10", "program": "dft", "energy_above_hull_meV_per_atom": 0, "magnetic_order": "none"}, "notes_on_the_results": {"notes": ["The conductivity would be 17% higher without four-phonon scattering, and 1% lower in the relaxation-time approximation.", "Our own correction for the longest sound waves, which phono3py's mesh samples poorly, gives 7% of the conductivity.", "The grains' walls are taken to scatter every phonon. The conductivity in grains includes 0.11 W/(m K) of tunnelling, which was calculated again with the walls' scattering added to the modes' widths. The values by axis within one grain include tunnelling.", "Tunnelling isn't calculated again for the mean values without four-phonon scattering and with one isotope of each element, but is held at 0.11 W/(m K).", "By the fitted force constants, the lowest optical mode at Γ is 27 cm⁻¹, moving the atoms mostly along b, with 76% of its kinetic energy on Cs (44% on Cs1 and 32% on Cs2) and 24% on Se; and the lowest mode of the waves that double the cell, at q = (0, 0, 1/2), is 17 cm⁻¹, moving the atoms mostly along b, with 78% of its kinetic energy on Cs (41% on Cs1 and 36% on Cs2) and 22% on Se. Under 40 cm⁻¹ the fit can be off by tens of cm⁻¹, and can hide a weak instability. A mode can be low because its atoms are heavy, so these shares needn't show which atom is held most loosely.", "At 300 K its phonons are strongly damped. Heat then also shifts their frequencies, which is left out, and can change the value by a third or more.", "A separate calculation of its harmonic spectrum, by frozen waves, found no imaginary mode at its own wavevectors."]}, "run_times": {"this_property": ["Drawing of randomly displaced supercells: 1 s on 4 vCPUs (AMD EPYC).", "r²SCAN+rVV10 single point, 122 runs: from 6 s (36 atoms, 4 k-points) to 38 s (60 atoms, 9 k-points) on 16 vCPUs, summing to 38 min.", "r²SCAN DFPT permittivity and Born charges with their ground state (12 atoms, 36 k-points, further k-points of its own for the field's response): 1.9 min on 4 vCPUs (Intel Xeon Platinum 8488C).", "phono3py and FourPhonon, phonon Boltzmann transport with three-phonon scattering and randomly sampled four-phonon processes, after a fit of force constants to given forces (12 atoms, 637 three-phonon q-points): 3.1 min on 16 vCPUs (AMD EPYC).", "Together these used 11 vCPU-hours."]}}